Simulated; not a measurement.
{"formula": "CaMgF4", "space_group": "C2/c", "property": "refractive index and optical absorption", "method": {"name": "r²SCAN by independent particles, moved to HSE06's gap, without excitons, local fields, phonons or spin–orbit coupling", "program": "dft", "known_error": "In our tests on 54 crystals with direct gaps over 1.2 eV, it missed the refractive index measured below the gap by 3% on average, while Abbe numbers were about a quarter too high, and absorption near the edge was often only half the measured."}, "notes": ["The onsets rest on HSE06's gap, which is too narrow in such halides, and leave out excitons, which lower a real edge and so take back part of that error. In our tests on five, that gap lay from 1.5 eV under the measured edge of absorption to 0.3 above it.", "The remaining notes are on the crystal's structure and ground state.", "The gap of a halide in r²SCAN is typically 25 to 35% too narrow, by our tests."], "caution": "The crystal's structure or ground state is in some doubt; see the notes after the results.", "values": {"refractive_index_at_long_wavelengths": 1.42, "electronic_permittivity": 2.03, "refractive_index_at_589_nm": 1.43, "refractive_index_at_589_nm_by_polarisation": {"at 12° from c": 1.42, "along b": 1.43, "at 27° from a": 1.44}, "birefringence_at_long_wavelengths": 0.012, "birefringence_at_589_nm": 0.012, "abbe_number": 110, "onset_of_direct_absorption_at_1_per_μm_eV": 9.4, "onset_above_band_gap_eV": 0.11, "onset_of_direct_absorption_at_10_per_μm_eV": 10.17, "direct_absorption_at_589_nm_per_μm": 0, "efficiency_of_an_ideal_solar_cell_0.5_μm_thick_by_direct_absorption_percent": 0.0}, "structure": {"cell": {"a": 6.907, "b": 10.84, "c": 5.081, "beta": 129.5}, "sites": [["Ca", "4e", 0, 0.1375, 0.25], ["Mg", "4e", 0, 0.5882, 0.25], ["F", "8f", 0.1494, 0.2907, 0.6493], ["F", "8f", 0.238, 0.4711, 0.2339]], "relaxed_in": "r²SCAN", "starting_structure": "a calculated one from the Alexandria database"}, "ground_state": {"method": "r²SCAN", "program": "dft", "energy_above_hull_meV_per_atom": 36, "magnetic_order": "none"}, "notes_on_the_results": {"notes": ["Every transition is moved up by 1.39 eV, which makes the least direct gap 9.33 eV, as in HSE06. The band gap in HSE06 is 9.29 eV, and without phonons nothing is absorbed between the two.", "The transition across r²SCAN's least direct gap, at Γ, is allowed: its Kane energy 2|p|²/m is 1.53 eV, as a mean over polarisations. Another strong transition lies only 0.14 eV higher, and isn't counted.", "Some polarisation reaches 1 per μm at 9.34 eV, and at 9.49 eV all of them do, a spread of 0.15 eV. The first polarisation lies at 51° from c and the last at 16° from a, 86° apart.", "Up to 16 eV, the mean ε₂, smoothed, has a peak of 2.8 at 13.3 eV.", "The remaining notes are on the crystal's structure and ground state.", "Learned potentials relaxed some other structures of this formula and put them higher, and DFT didn't calculate them, so one may still be lower."]}, "run_times": {"this_property": ["HSE06 single point with band energies (12 atoms, 45 k-points, bands at 5 k-points): 16 s on 16 vCPUs (Intel Xeon).", "r²SCAN single point with independent-particle optics, 2 runs (12 atoms, 120 k-points): 13 s (1 k-point for the optics, 38 empty bands) and 3.2 min (51 empty bands) on 4 vCPUs (AMD EPYC).", "Together these used 18 vCPU-minutes."]}}